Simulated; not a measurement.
{"formula": "In2Se", "space_group": "P6_3/mmc", "property": "orbital make-up of the electronic states", "method": {"name": "r²SCAN+rVV10, with Löwdin's projections of the states", "program": "our DFT code", "known_error": "In our tests on 61 crystals, our DFT code and VASP agreed within 0.05 eV on a centre and 1 point on a share nine times in ten, but another choice of orbitals often changes a share by 10 to 60% of itself, and typically moves a centre by 0.1 eV, or by 0.3 for an early metal's d and 0.7 for a metal's p."}, "notes": ["Our DFT code projects the states on free atoms' orbitals, made orthogonal by Löwdin's method, and our own script averages over energy, so counts and shares are approximate.", "A shell's centre is the mean energy of the middle 80% of its filled states, over all its element's atoms, and its marks are the means around their 10% and 90% points. Its count includes its share of the bonds, so a formally empty shell has one too.", "Energies are from the Fermi level, and states are counted down to −17 eV. A shell may have gaps between its marks, so its centre is a mean and needn't be a level. Weight in a distant band can pull a mark far out, and the centre too.", "Densities of states are of both spins, and are converged to about 5%, except beside narrow peaks and in dips. Those at the Fermi level are averaged over about 0.1 eV, so beside a steep edge they take in its tail.", "The rest of the states lies in shells that aren't named, such as most elements' outer s, or in no orbital, as between the atoms.", "These states are calculated without spin–orbit coupling, which would split In 5p and Se 4p."], "caution": "The crystal's structure or ground state is in some doubt; see the notes after the results.", "values": {"filled_shells": {"In 5s": {"electrons_per_atom": 1.4, "centre_eV": -5.04, "lower_mark_eV": -7.9, "upper_mark_eV": -1.3}, "In 5p": {"electrons_per_atom": 1.5, "centre_eV": null, "lower_mark_eV": null, "upper_mark_eV": -1.4}, "Se 4p": {"electrons_per_atom": 4.4, "centre_eV": -3.92, "lower_mark_eV": -6.7, "upper_mark_eV": -2.1}}, "states_at_the_fermi_level_per_eV_per_atom": 0.28, "mean_states_per_eV_per_atom_in_ranges_from_the_fermi_level": {"−1.5 to 0 eV": 0.2, "−0.3 to 0 eV": 0.19, "0 to 0.3 eV": 0.37, "0 to 1.5 eV": 0.48}, "shares_at_the_fermi_level_percent": {"In 5p": 65, "In 5s": 16, "Se 4p": 11, "the rest": 8}, "states_at_the_fermi_level_per_eV_per_atom_of_its_element": {"In 5s": 0.068, "In 5p": 0.28, "Se 4p": 0.098}}, "structure": {"cell": {"a": 4.132, "c": 11.139}, "sites": [["In", "4f", "1/3", "2/3", 0.0925], ["Se", "2b", 0, 0, 0.25]], "relaxed_in": "r²SCAN+rVV10", "starting_structure": "a calculated one from the Alexandria database"}, "ground_state": {"method": "r²SCAN+rVV10", "program": "our DFT code", "energy_above_hull_meV_per_atom": 74, "magnetic_order": "none"}, "notes_on_the_results": {"notes": ["Part of In 5p lies far down, among the s bands, which pull its lower mark down to −11.9 eV, and can pull its centre too, which comes out at −4.72 eV, so neither is given as a value.", "Within 1.5 eV of the Fermi level the density of states, per eV and atom and averaged over about 0.1 eV, is highest (0.61) at +1.40 eV. Within 1.5 eV of the Fermi level it is lowest (0.15) at −0.25 eV.", "The remaining notes are on the crystal's structure and ground state.", "Another structure of this formula, one from Alexandria in space group P-3m1, lies 25 meV per atom below the crystal."]}, "run_times": {"this_property": ["Our DFT code, r²SCAN+rVV10 single point with density of states (6 atoms, 400 k-points, 1,944-point k-mesh for the density of states): 11 s on 16 vCPUs (AMD EPYC)."]}}